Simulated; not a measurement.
{"formula": "Hf2NiPdSn2", "space_group": "Pm", "property": "effective masses", "method": {"name": "r²SCAN without spin–orbit coupling or phonons, as the bare bands' conductivity masses, averaged over each edge's carriers at 300 K", "program": "The DFT code and BoltzTraP2 26.3.1", "known_error": "We have no test on the edges of a gap that may lie between d levels, whose masses depend strongly on the functional."}, "notes": ["A carrier's mass is the harmonic mean over directions.", "The distance to the next band is the least at one k-point, among the states within 0.1 eV of the edge.", "Coordinates of k are in the reciprocal axes of the conventional cell.", "The remaining notes are on the crystal's structure and ground state.", "In an intermetallic compound, boride, carbide or silicide of a transition metal, the gap in r²SCAN can be too wide as well as too narrow."], "values": {"electron_mass_mₑ": 0.6, "electron_masses_by_direction_mₑ": {"at 23° from the normal to the bc plane": 0.42, "along b": 0.77, "at 2° from [10−1]": 0.79}, "electron_density_of_states_mass_mₑ": 0.61, "effective_density_of_conduction_states_at_300_K_per_cm3": 1.2e+19, "conduction_bottom_at": "zone-boundary point k = (0.5, 0.5, −0.5)", "distance_to_the_next_conduction_band_eV": 0.17, "hole_mass_mₑ": 0.9, "hole_masses_by_direction_mₑ": {"along b": 0.57, "at 3° from a": 0.81, "at 3° from the normal to the ab plane": 3.2}, "hole_density_of_states_mass_mₑ": 1.7, "effective_density_of_valence_states_at_300_K_per_cm3": 5.6e+19, "valence_top_at": "Γ", "distance_to_the_next_valence_band_eV": 0.01}, "structure": {"cell": {"a": 7.608, "b": 4.382, "c": 14.546, "beta": 99.85}, "sites": [["Hf", "1a", 0, 0, 0], ["Hf", "1a", 0.2426, 0, 0.7502], ["Hf", "1a", 0.4917, 0, 0.5021], ["Hf", "1a", 0.747, 0, 0.2444], ["Hf", "1b", 0.006, 0.5, 0.5039], ["Hf", "1b", 0.2469, 0.5, 0.2445], ["Hf", "1b", 0.5021, 0.5, 0.0035], ["Hf", "1b", 0.7597, 0.5, 0.7556], ["Ni", "1a", 0.1863, 0, 0.5651], ["Ni", "1a", 0.6878, 0, 0.0623], ["Ni", "1a", 0.9403, 0, 0.8155], ["Ni", "1b", 0.187, 0.5, 0.0616], ["Pd", "1a", 0.4339, 0, 0.31], ["Pd", "1b", 0.4375, 0.5, 0.8146], ["Pd", "1b", 0.6872, 0.5, 0.5658], ["Pd", "1b", 0.9368, 0.5, 0.3106], ["Sn", "1a", 0.1237, 0, 0.3796], ["Sn", "1a", 0.3716, 0, 0.1191], ["Sn", "1a", 0.6328, 0, 0.8787], ["Sn", "1a", 0.8809, 0, 0.6296], ["Sn", "1b", 0.1217, 0.5, 0.8787], ["Sn", "1b", 0.368, 0.5, 0.6256], ["Sn", "1b", 0.6248, 0.5, 0.3759], ["Sn", "1b", 0.8741, 0.5, 0.1196]], "relaxed_in": "r²SCAN", "starting_structure": "a calculated one from the Open Quantum Materials Database"}, "ground_state": {"method": "r²SCAN", "program": "dft", "energy_above_hull_meV_per_atom": 12, "magnetic_order": "none"}, "run_times": {"this_property": ["r²SCAN single point with band energies, 7 runs (24 atoms, 60 k-points): from 60 s (bands at 1 k-point) to 9.2 min (bands at 320 k-points) on 16 vCPUs (Intel Xeon), summing to 33 min.", "BoltzTraP2, band interpolation and Boltzmann transport (24 atoms, 8 bands, 770 irreducible k-points): 20 s on 4 vCPUs (AMD EPYC).", "Together these used 8.9 vCPU-hours."]}}